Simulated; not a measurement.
{"formula": "Zr2MnNi2", "space_group": "Immm", "property": "magnetic ground state among collinear orders", "method": {"name": "r²SCAN", "program": "dft", "known_error": "On metals of V to Ni other than oxides and halides in our tests, it told rightly whether a magnet has a net moment or is an antiferromagnet in 82 of 96, made strong magnets' net moments 14% too large on average, and gave moments to 13 of 22 that have no magnetic order. Its competing phases and elements may have used any of our builds. Put on one zero, their energies agreed within 0.13 meV per atom in nine of ten, but about one magnetic run in fifty ended in another state."}, "notes": ["The moments are spins alone, and a site's is that within a sphere whose radius is about 0.4 of its atom's shortest bond.", "Plain r²SCAN's moments in the antiferromagnetic metals that we tested were about right where the measured ones are large, but 1 to 2 μB too high where those are about 2 μB or less. Plain r²SCAN also gives moments, small or large, to many metals that have no magnetic order."], "caution": "Some of these results are doubtful; see the notes after them.", "structure": {"cell": {"a": 4.049, "b": 5.155, "c": 7.732}, "sites": [["Zr", "4i", 0, 0, 0.2962], ["Mn", "2b", 0, 0.5, 0.5], ["Ni", "4g", 0, 0.2664, 0]], "relaxed_in": "r²SCAN", "starting_structure": "a calculated one from the Alexandria database"}, "values": {"magnetic_order": "antiferromagnetic", "kind_of_order_is_decided_in_this_method": true, "net_moment_μB_per_formula_unit": 0.0, "site_moments_μB": {"Zr": [0.06, -0.06], "Mn": [3.45, -3.45], "Ni": [0.42, -0.42]}, "list_of_orders": [{"order": "the ground state's order (spins opposed in none of the Mn–Mn pairs at 4.04 Å, all at 5.08 Å and none at 5.17 Å)", "energy_meV_per_magnetic_atom": -72}, {"order": "parallel spins", "energy_meV_per_magnetic_atom": 0}, {"order": "spins opposed in none of the Mn–Mn pairs at 4.04 Å, half at 5.08 Å and all at 5.17 Å", "energy_meV_per_magnetic_atom": 17.3}, {"order": "spins opposed in all of the Mn–Mn pairs at 4.04 Å, half at 5.08 Å and none at 5.17 Å", "energy_meV_per_magnetic_atom": 71}]}, "ground_state": {"method": "r²SCAN", "program": "dft", "energy_above_hull_meV_per_atom": 32}, "notes_on_the_results": {"notes": ["By their coarse meshes of k-points, the list's energies can be several meV off.", "Spins are parallel out to 4.05 Å, and opposed in all of the Mn–Mn pairs at 5.07 Å and in none at 5.16 Å. The spins form alternating (001) layers, 3.9 Å apart.", "This is the lowest state found from six collinear starts. The list's distances and energies, per Mn, are from rougher runs with fewer k-points, on the structure relaxed from parallel spins. With the two compared states relaxed and with the full k-points, this state lies 77 meV per Mn below parallel spins. The list leaves out further states, from +76 up."]}}